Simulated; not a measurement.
{"formula": "CdAl4As4Se", "space_group": "R3m", "property": "point defect", "of": {"defect": "Se vacancy"}, "method": {"name": "r²SCAN supercell at one k-point, searched from several starting structures in PBEsol, corrected for its size, and set against HSE06's band edges", "program": "VASP 6.6.1, with our DFT code for the band edges and the permittivity, and pydefect 0.10.1 for the correction", "known_error": "Seven anion vacancies' levels were 0.6 eV from measured ones on average; formation energies were 0.5 eV off for Schottky and Frenkel pairs, nearly all in halides, and a like calculation of neutral oxygen vacancies was 0.8 eV off."}, "notes": ["Charges from +2 to −2 were calculated, in a supercell of 70 atoms whose images lie 10.7 Å apart. There, at one mean-value k-point, away from Γ, VASP relaxed 14 defect structures with PBEsol, and then, with r²SCAN, the best at each charge that the defect held. A relaxation stops, often at its first step in the second functional, once it is predicted to gain under 4 meV more in the first or 8 meV in the second, and that gain is counted. One that runs out of steps may have up to 50 meV left. The size correction (after Kumagai and Oba) uses a static permittivity of 10.2 to 10.5 by axis.", "The remaining notes are on the crystal's structure and ground state.", "The gap in r²SCAN is typically 20 to 30% too narrow, by our tests."], "caution": "Some of these results are doubtful; see the notes after them.", "structure": {"cell": {"a": 4.05, "c": 50.354}, "sites": [["Cd", "3a", 0, 0, 0], ["Al", "3a", 0, 0, 0.1964], ["Al", "3a", 0, 0, 0.4], ["Al", "3a", 0, 0, 0.5944], ["Al", "3a", 0, 0, 0.7982], ["As", "3a", 0, 0, 0.0512], ["As", "3a", 0, 0, 0.2455], ["As", "3a", 0, 0, 0.4491], ["As", "3a", 0, 0, 0.8473], ["Se", "3a", 0, 0, 0.642]], "relaxed_in": "r²SCAN", "starting_structure": "a calculated one, made by putting other elements into a structure from the Materials Project or the Crystallography Open Database and relaxing it with the learned potential PET-OMat"}, "values": {"host_band_gap_eV": 2.24, "stable_charges": [2, 0, -1, -2], "further_charges_may_be_stable": true, "transition_levels": [{"charges": "+2/0", "above_valence_band_eV": 0.32, "below_conduction_band_eV": 1.92}, {"charges": "0/-1", "above_valence_band_eV": 1.73, "below_conduction_band_eV": 0.51}, {"charges": "-1/-2", "above_valence_band_eV": 1.9, "below_conduction_band_eV": 0.34}], "formation_energy_with_fermi_level_at_valence_band_top_eV": {"+2": 0.42, "0": 1.05, "-1": 2.78, "-2": 4.68}, "formation_energy_with_fermi_level_in_mid_gap_eV": 1.05, "growth_for_these_energies": {"favours_the_defect": "most", "chemical_potentials_from_elements_at_0_K_eV": {"Se": -1.53}, "in_equilibrium_with": ["the phases into which the crystal would decompose, in its place", "elemental Cd", "solid CdSe from the Materials Project"]}, "opposite_growth": {"chemical_potentials_from_elements_at_0_K_eV": {"Se": -0.93}, "in_equilibrium_with": ["the phases into which the crystal would decompose, in its place", "elemental As", "solid AlAs from the Materials Project", "solid CdSe from the Materials Project", "solid CdAl₂Se₄ from the Materials Project"], "adds_to_formation_energy_eV": 0.6}, "unpaired_electrons": {"+2": 0, "0": 0, "-1": 1, "-2": 0}, "capture_of_a_carrier": {"charge_before": -1, "captures": "hole", "zero_phonon_line_eV": 1.72, "relaxation_energy_eV": 0.36, "mean_phonon_energy_meV": 18, "huang_rhys_factor": 20.0, "classical_barrier_to_nonradiative_capture_eV": 1.29, "emission_peak_if_radiative_eV": 1.36, "emission_width_at_300_K_eV": 0.33}}, "ground_state": {"method": "r²SCAN", "program": "our DFT code", "energy_above_hull_meV_per_atom": 11, "magnetic_order": "none"}, "notes_on_the_results": {"notes": ["Aligned by the mean electrostatic potential, HSE06's valence-band top lies 0.24 eV below r²SCAN's, and its conduction-band bottom 0.07 eV above r²SCAN's, whose gap is 1.93 eV with the supercell's settings. Unless it is said below, a deep level stays put while those edges move, so its depth changes by that edge's shift.", "The level (+2/0) is where those two charges cross, but the charge +1 may be stable between them, since not every starting structure settled in the search for a distortion that traps its electron. The charge of 0 may not be stable at all, since the state at a charge of +1 may lie lower.", "At a charge of +2, its nearest Al (at first 2.40 Å away) moves about 0.55 Å outwards, and its 3 nearest Cd (at first 2.65 Å away) move about 0.35 Å outwards. At a charge of 0, its nearest Al (at first 2.40 Å away) moves about 0.05 Å outwards, and its 3 nearest Cd (at first 2.65 Å away) move about 0.6 Å inwards. At a charge of −1, with one unpaired electron, one Cd atom nearby moves 1.1 Å towards the site, and then has 2 Se at 2.78 Å, 2 Cd at 2.95 Å, 1 Al at 3.05 Å and 1 As at 3.09 Å. At a charge of −2, one Cd atom nearby moves 1.6 Å towards the site, and then has 1 Al at 2.64 Å, 2 Se at 2.83 Å and 2 Cd at 2.95 Å.", "These energies put the crystal 11 meV per atom above its competing phases of other formulas, which is within the functional's error, so it is taken as level with them, which narrows the chemical potentials' range or fixes them.", "At a charge of −1 the defect can capture a hole from the valence-band top, which frees 1.72 eV. The atoms then move, by 7.4 amu^½ Å in mass-weighted distance, and give 0.36 eV to phonons, so the emission peaks at 1.36 eV. Of that relaxation, 0.03 eV is the correction for the cell's size, mostly for the ions' polarisation beyond it. The motion and its forces are only those within the cell. By the forces that set off that motion, the phonons' mean energy is 18 meV, and so the Huang–Rhys factor is 20. That makes the band 0.19 eV wide at half its height in the cold, and 0.33 eV at 300 K. The two states' parabolas cross 1.3 eV up, which is the classical barrier to capture without light. Any error in HSE06's gap passes into these energies. Stiff modes rule the phonons' mean energy, so the Huang–Rhys factor is a lower bound. In our tests in GaN, this method's emission peaks were 0.15 to 0.9 eV too low.", "Not every starting structure settled in the search for a distortion that traps an electron at a charge of +2, so a lower state at a charge of +1 may have been missed.", "These further numbers aren't settled. At a charge of +1 the search for a trapped electron found one that is bound by 1.33 eV, but its level reached the gap's other edge, where this method can't follow it. The distortion that traps the electron costs 0.76 eV, so that its light would peak at 0.15 eV. With a calculated band mass of 0.35 free-electron masses, a hydrogen-like model would bind the electron at a charge of +1 by roughly 0.18 eV.", "The charge −1 is stable by only 0.09 eV, which is within this method's error, so it may not be stable at all. Only the nearest neighbours are listed, so longer bonds may be left out."]}, "run_times": {"this_property": ["Our DFT code, r²SCAN single point (10 atoms, 49 k-points): 10 s on 4 vCPUs (AMD EPYC).", "Our DFT code, HSE06 single point with band energies (10 atoms, 49 k-points, bands at 1 k-point): 46 s on 16 vCPUs (AMD EPYC).", "Our DFT code, r²SCAN single point with band energies (10 atoms, 100 k-points, bands at 4 k-points): 12 s on 4 vCPUs (AMD EPYC).", "Our DFT code, r²SCAN DFPT Γ-point phonons, permittivity and Born charges with their ground state (10 atoms, 100 k-points, 675-point k-mesh for the density and further k-points of its own for the field's response): 54 s on 16 vCPUs (AMD EPYC).", "pydefect, finite-size charge corrections, 17 runs: 2 to 4 s each on 4 vCPUs, summing to 45 s.", "Its runs, timed or not, include those on the perfect crystal, and any on an element, but not those behind its hull of competing phases."]}}